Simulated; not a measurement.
{"formula": "Na4Be(NH2)6", "space_group": "Fdd2", "property": "orbital make-up of the electronic states", "method": {"name": "r²SCAN, with Löwdin's projections of the states", "program": "our DFT code", "known_error": "In our tests on 61 crystals, our DFT code and VASP agreed within 0.05 eV on a centre and 1 point on a share nine times in ten, but another choice of orbitals often changes a share by 10 to 60% of itself, and typically moves a centre by 0.1 eV, or by 0.3 for an early metal's d and 0.7 for a metal's p."}, "notes": ["Our DFT code projects the states on free atoms' orbitals, made orthogonal by Löwdin's method, and our own script averages over energy, so counts and shares are approximate.", "A shell's centre is the mean energy of the middle 80% of its filled states, over all its element's atoms, and its marks are the means around their 10% and 90% points. Its count includes its share of the bonds, so a formally empty shell has one too.", "What a shell has below the lowest energy that is counted, as in the 2s bands of N, O and F, is left out, so its count can be short.", "Energies are from the valence-band top, and states are counted down to −12 eV. A shell may have gaps between its marks, so its centre is a mean and needn't be a level. Weight in a distant band can pull a mark far out, and the centre too.", "The shares of the highest filled and the lowest empty state are means over any states that are degenerate with them. Those within 0.3 eV can differ, since a flatter band nearby can outweigh that state.", "The remaining notes are on the crystal's structure and ground state.", "The gap in r²SCAN is typically 20 to 30% too narrow, by our tests."], "caution": "Some of these results are doubtful; see the notes after them.", "values": {"filled_shells": {"N 2p": {"electrons_per_atom": 4.5, "centre_eV": -3.02, "lower_mark_eV": -6.4, "upper_mark_eV": -0.3}, "H 1s": {"electrons_per_atom": 0.5, "centre_eV": -5.8, "lower_mark_eV": -6.7, "upper_mark_eV": -3.1}}, "shares_within_0.3_eV_of_the_valence_band_top_percent": {"N 2p": 95, "the rest": 5}, "shares_within_0.3_eV_of_the_conduction_band_bottom_percent": {"H 1s": 21, "N 2p": 9, "the rest": 71}, "shares_of_the_highest_filled_state_percent": {"N 2p": 96, "H 1s": 1, "the rest": 3}, "shares_of_the_lowest_empty_state_percent": {"H 1s": 20, "N 2p": 5, "the rest": 75}}, "structure": {"cell": {"a": 7.762, "b": 21.484, "c": 10.081}, "sites": [["Na", "16b", 0.0175, 0.1008, 0], ["Na", "16b", 0.0515, 0.2536, 0.4276], ["Be", "8a", 0, 0, 0.8224], ["N", "16b", -0.0016, 0.4149, 0.7333], ["N", "16b", 0.0074, 0.434, 0.2228], ["N", "16b", 0.0693, 0.2572, 0.1779], ["H", "16b", 0.0087, 0.2154, 0.1901], ["H", "16b", 0.0121, 0.4419, 0.1231], ["H", "16b", 0.0214, 0.0739, 0.3307], ["H", "16b", 0.0271, 0.2144, 0.6454], ["H", "16b", 0.0909, 0.0971, 0.7317], ["H", "16b", 0.0955, 0.383, 0.7405]], "relaxed_in": "r²SCAN", "starting_structure": "a calculated one from the Open Quantum Materials Database"}, "ground_state": {"method": "r²SCAN", "program": "our DFT code", "energy_above_hull_meV_per_atom": 0, "magnetic_order": "none"}, "notes_on_the_results": {"notes": ["The rest of the states lies in shells that aren't named, such as most elements' outer s, or in no orbital, as between the atoms. At the conduction-band bottom it is so large that the named shells are a poor description. Most metals' empty p shells aren't projected on, so their neighbours' counts and shares take in part of that weight."]}, "run_times": {"this_property": ["Our DFT code, r²SCAN single point with density of states (46 atoms, 5×5×5 k-mesh, 10×10×10 k-mesh for the density of states): 2.8 min on 16 vCPUs (Intel Xeon)."]}}